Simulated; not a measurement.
{"formula": "Ca3AgAl3Ge2", "space_group": "P-62m", "property": "surface energy and work function", "of": {"face": "(0 0 0 1)", "terminations": ["Ca3Ag, with Al3Ge2 at 2.22 Å beneath it as cut", "Al3Ge2, with Ca3Ag at 2.22 Å beneath it as cut"]}, "method": {"name": "r²SCAN on a slab", "program": "dft", "known_error": "In our r²SCAN tests, work functions were 0.2 eV too low on average and up to 0.7 (37 faces of 16 crystals), and five elements' mean surface energies within 21% of measurement; compounds' are untested."}, "notes": ["The surface stress is rough: in our test on one face of a metal, it went from 0.8 to 1.9 N/m with the mesh and the thickness.", "The cut breaks 21.2 Ca–Al (3.23 to 3.42 Å), 14.1 Ca–Ge (3.05 Å) and 7.1 Ag–Al (2.78 Å) bonds per nm², for the two new faces together.", "The slab's two sides differ, so its energy and stress are their means, and any pair of numbers is in the order of the terminations.", "The slab is bare and stoichiometric. A learned potential (PET-OMat) chose its cut and starting positions, from which r²SCAN relaxed it, with its middle held. A reconstruction may have been missed, and no other thickness was tried."], "values": {"mean_surface_energy_J_per_m2": 1.43, "work_function_eV": [3.42, 4.99], "mean_tensile_surface_stress_averaged_over_directions_N_per_m": 1.0, "outer_atoms_move_out_from_slab_middle_A": [{"Ca": -0.02, "Ag": -0.26}, {"Al": 0.0, "Ge": 0.12}]}, "structure": {"cell": {"a": 7, "c": 4.448}, "sites": [["Ca", "3f", 0.4281, 0, 0], ["Ag", "1a", 0, 0, 0], ["Al", "3g", 0.7618, 0, 0.5], ["Ge", "2d", "1/3", "2/3", 0.5]], "relaxed_in": "r²SCAN", "starting_structure": "a calculated one from the Alexandria database", "slab": {"atoms": 27, "thickness_A": 13.3, "surface_cell": {"a": 7.0, "b": 7.0, "gamma": 120.0}}}, "ground_state": {"method": "r²SCAN", "program": "dft", "energy_above_hull_meV_per_atom": 0, "magnetic_order": "none"}, "run_times": {"this_property": ["The learned potential PET-OMat, first guess at the structure, which DFT may not use (9 atoms): 10 s on 4 vCPUs (Intel Xeon).", "The learned potential PET-OMat, screening and relaxations of candidate slabs, 3 runs (at most 112 atoms): from 30 s (1 face) to 4.2 min (11 faces) on 16 vCPUs (AMD EPYC), summing to 5.2 min.", "r²SCAN relaxation in a fixed cell, 4 runs (cell with vacuum): from 47 s (27 atoms, 36 k-points, 4 steps) to 5.0 min (72 atoms, 15 k-points, 6 steps) on 16 vCPUs (Intel Xeon), summing to 7.9 min.", "r²SCAN single point, 5 runs: from 27 s (27 atoms, 64 k-points, cell with vacuum) to 3.6 min (72 atoms, 28 k-points, cell with vacuum) on 16 vCPUs (Intel Xeon), summing to 8.7 min.", "r²SCAN single point, 3 runs (9 atoms): from 35 s (960 k-points) to 2.1 min (1,176 k-points) on 4 vCPUs (Intel Xeon), summing to 4.2 min.", "Together these used 6.1 vCPU-hours.", "These runs were for 4 cuts of its faces together."]}}